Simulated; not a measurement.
{"material": "amorphous Sr₂Tb₂O₅ on GaN", "family": "amorphous insulators on GaN and silicon carbide", "design": {"channel": "GaN", "host": "Tb", "guest": "Sr", "share": 0.5, "nitrogen": 0}, "what": "band alignment of amorphous Sr₂Tb₂O₅ on GaN(0001)", "method": "The line-up is the mean of 10 stacks in r²SCAN, and the insulator's edges are the median of 6 vibrating cells in dielectric-dependent PBE0. All were quenched with the learned potential PET-MAD. The channel's edges are HSE06's, with spin–orbit coupling. The code is our DFT code, but for the channel's lattice and spin–orbit shift and the permittivity, which are VASP's. The interfaces are abrupt, with no interlayer. A stack has a gap if r²SCAN gives it over 0.3 eV at its one k-point. The others are averaged in, and the barriers are unsound if they are the majority. The optical permittivity is from r²SCAN in VASP.", "check_against_measurements": {"summary": "Barriers for holes were compared with 18 photoemission values from three groups, mostly of simple oxides on GaN. A change of insulator within one group's values was 0.63 eV off, against 1.03 eV for predicting no change, but among the metal oxides alone it was hardly better than predicting no change. Barriers for electrons failed the same check (1.6 eV off, no better than no change), and oxynitrides, the interface's own dipole and the other properties are unchecked.", "properties": {"barrier for holes": {"bar": "missed, with an error in a change of 0.63 eV, where 0.5 was allowed and predicting no change gives 1.03", "least_change_taken_as_resolved": "0.65 eV"}}, "failed": {"barrier for electrons": "an error in a change of 1.63 eV, against a bar of 0.50 and 1.60 for predicting no change"}}, "known_limit": "Against 12 measured cases on GaN and SiC, ten of this method's conduction edges were within about 0.8 eV, as often high as low. MgO's was about 3 eV too low, and that of an oxide of Al and Ti 1.5 eV too high. So a change in the barrier for electrons between insulators was no better than predicting none. Where our DFT code holds a lanthanide's 4f shell in the core, it uses pslibrary's PAW files with an added f projector. That projector was set by agreement with VASP, so a repeat in VASP isn't wholly independent.", "caveats": ["The learned potential treated Tb as Y. DFT has Tb with its 4f shell in the core, so the edges leave out any 4f levels.", "By our own rule, a cell is partly crystallised if its cations' strongest Bragg peak is over half a perfect crystal's. Glassy ones have 0.15 to 0.4 of it, and some lie between.", "The hybrid's gaps of these glasses can miss those of real films by about 2 eV either way. Silica's is 9.9 eV against a measured 8.9 (Afanas'ev and Stesmans, 2000), and MgO's barriers on GaN are 2.3 eV for holes and 0.1 for electrons, against a measured 1.2 and 2.8 (Supardan and colleagues, 2019)."], "percent_of_stacks_with_a_gap": 100.0, "channel_gap_ev": 3.154, "values": {"electron_barrier_ev": 1.31, "hole_barrier_ev": 0.488, "insulator_gap_ev": 4.953, "density_g_cm3": 5.947, "optical_permittivity": 3.486}, "standard_errors_of_sampling": {"electron_barrier_ev": 0.107, "hole_barrier_ev": 0.103, "insulator_gap_ev": 0.034, "density_g_cm3": 0.059, "optical_permittivity": 0.028}, "partly_crystallised_but_counted_with_the_rest": {"stacks": "3 of 10", "cells_of_the_glass": "0 of 6"}, "definitions": "The barrier for holes is the channel's valence edge less the insulator's, and that for electrons is the insulator's conduction edge less the channel's. By our own rule, the glass's valence edge passes over one filled level for every 20 anions, which in oxides usually puts it 0.2 to 0.7 eV under the highest, and with nitrogen can put it further. Its conduction edge passes over up to as many empty levels that are spread over fewer than ten atoms.", "run_times": ["r²SCAN and HSE06 on the channel's crystal in our DFT code (4 atoms): 11 s on 16 vCPUs (Intel Xeon).", "melt, quench and vibrations of the glass with PET-MAD, 6 runs (99 atoms): 619 to 832 s each on 4 vCPUs (Intel Xeon).", "r²SCAN relaxation of the glass in our DFT code, 6 runs (99 atoms): 246 to 941 s each on 16 vCPUs (Intel Xeon).", "levels of the glass in our DFT code, once with HSE06 and twice with dielectric-dependent PBE0, 6 runs (99 atoms): 425 to 1,172 s each on 16 vCPUs (Intel Xeon).", "melt and quench of the insulator on the channel with PET-MAD, 10 runs (276 atoms): 856 to 1,496 s each on 16 vCPUs (AMD EPYC, Intel Xeon).", "r²SCAN relaxation of the stack in our DFT code, 10 runs (366 atoms): 678 to 2,124 s each on 16 vCPUs (Intel Xeon)."]}